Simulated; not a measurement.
{"material": "amorphous SiO₂/largely crystalline HfO₂ with an oxide layer of 75% Nb and 25% B", "family": "dipole layers between amorphous silica and largely crystalline hafnia", "design": {"dopant": "Nb", "codopant": "B", "share": 25}, "added_cations_1e14_per_cm2": {"B": 1.81, "Nb": 5.44}, "method": "Learned potentials made this structure. NEP89 quenched the two films, and PET-MAD relaxed them, and then, with every mass set to 25 u, melted the middle of the stack at 5000 K, held it at 3200 K for 4.5 ps, cooled it to 1400 K in 9 ps and then to 100 K, and relaxed it. r²SCAN at 500 eV (PAW, Γ point, dipole correction) then relaxed it for up to 12 steps, towards 0.12 eV/Å. Atoms tagged 0 stayed where the potentials put them, and those tagged 2 moved as one body. The undoped stacks' and crystalline oxides' values were calculated beforehand in the DFT code, with the same PAW files. A threshold shift is the vacuum step of a blank, which is the same stack with a layer of HfO₂, less this stack's.", "check_against_measurements": "This method missed its check: for six elements, differences between mean shifts were 0.32 V off, where 0.25 was allowed and predicting no change gives 0.44. That supports a large change's direction, and not its size. The other quantities are unchecked. No measured shift was compared for B. No measured shift was compared for Nb.", "limits": "There is no silicon channel, gate metal or fixed charge, and the layer was put at the interface by hand. The potentials have no explicit long-range electrostatics. PET-MAD's energies favour large dipoles more than r²SCAN's do, so it probably exaggerates differences between layers. The slab's free faces can set its gap. The melt's height is fixed by an assumed volume for each oxide, which the added thickness mostly repeats.", "note": "This is one small glass. Its step scatters from glass to glass by 0.6 to 1.2 V, depending on the layer, so only the mean of many is a prediction. A state's shares are as the DFT code divides it among the atoms, and another division would give other shares.", "zero_of_the_shifts": "The blank only adds HfO₂ to HfO₂, which should shift nothing, yet its vacuum step lies 0.26 ± 0.05 V from that of the stack with no layer, for an unknown cause. So the zero of these shifts is unsure by about that much, and those from the blank were mostly more negative than the measured ones. This layer's mean shift is negative from the blank and positive from the stack with no layer, so the calculation doesn't show which way it moves a threshold.", "threshold_shift_of_all_cells_V": {"mean": -0.247, "standard_error": 0.063, "cells": 122, "mean_from_the_stack_with_no_layer": 0.011}, "r2SCAN": {"vacuum_step_hafnia_less_silica_eV": 0.27, "slab_gap_eV": 2.289, "highest_filled_state_shares": {"O": 0.96, "Si": 0.0, "Hf": 0.04, "Nb": 0.0, "B": 0.0}, "lowest_empty_state_shares": {"O": 0.32, "Si": 0.03, "Hf": 0.01, "Nb": 0.63, "B": 0.0}, "threshold_shift_V": -1.56, "largest_force_left_eV_per_angstrom": 0.08, "dopants": {"B": {"effective_coordination_number": 2.98, "oxygen_bond_angstrom": 1.375, "share_of_its_oxygens_on_Si": 0.17, "share_of_its_oxygens_on_Hf": 0.5}, "Nb": {"effective_coordination_number": 4.65, "oxygen_bond_angstrom": 1.923, "share_of_its_oxygens_on_Si": 0.29, "share_of_its_oxygens_on_Hf": 0.64}}, "Si_O_Si_bridges": 42, "oxygens_on_one_Si": 12, "O_O_bonds": 0}, "structure_from_the_learned_potentials": {"cell_angstrom": [10.5, 10.5, 29.0], "elements": "O O O Si O Si Si Si Si O O O Si O O Si O O Si O Si O O Si O Si O Si O Si O O O O O Si O O Si O Si O O O O O O Si O O O O O O O Si O Si Si Si Si O Si O O O O O Si O O O O Hf O Hf Hf O O O O O O O O O Hf Hf O O O Hf O Hf O O O O Hf O Hf O O O Hf O Hf Hf O O O O Hf Hf Hf O Hf Hf O Hf O O O Hf Hf Hf O O O Hf O Hf O O O O O O O O Hf O O O O O Nb O O O Nb O Nb O O O O O B O O Nb B O O O O Nb O Nb", "tags": "10100111100101111100001100001000111111010101001000010001111010110101010022122122122221112121112222212211211121221221111211112212122111212111122211111111111111111111111111", "positions_angstrom": [[2.966, 4.996, 10.032], [8.64, 5.703, 7.3], [2.049, 9.727, 8.918], [5.654, 4.928, 6.49], [6.681, 10.021, 8.599], [5.272, 1.89, 8.957], [7.906, 1.145, 15.026], [1.315, 7.044, 11.725], [1.626, 4.77, 9.033], [6.353, 4.644, 7.936], [8.553, 8.902, 7.181], [9.261, 0.918, 14.083], [1.719, 0.686, 8.281], [6.611, 1.899, 9.93], [7.839, 6.538, 11.648], [7.355, 0.556, 10.533], [3.099, 4.816, 13.472], [7.685, 1.227, 11.995], [2.967, 1.622, 5.712], [2.766, 3.223, 5.4], [8.082, 9.222, 8.679], [2.188, 3.916, 7.769], [8.273, 7.945, 9.624], [0.896, 2.539, 10.66], [8.873, 7.211, 5.152], [7.969, 4.474, 8.146], [9.904, 9.843, 5.14], [2.728, 4.519, 6.354], [10.335, 7.519, 11.286], [0.227, 0.651, 5.682], [0.451, 7.987, 6.522], [4.494, 1.259, 5.218], [7.279, 4.052, 12.12], [8.675, 10.472, 9.725], [8.145, 4.668, 9.734], [2.807, 8.326, 9.15], [1.588, 1.607, 9.565], [6.223, 9.917, 10.953], [8.563, 2.838, 5.759], [4.613, 8.192, 16.95], [8.208, 5.837, 5.729], [4.499, 3.248, 9.188], [2.876, 1.287, 7.306], [4.439, 0.582, 9.427], [8.455, 3.114, 7.372], [5.592, 3.574, 5.624], [6.982, 2.476, 14.488], [9.53, 8.482, 5.968], [0.432, 0.506, 7.297], [6.58, 5.996, 5.682], [1.726, 0.815, 5.019], [2.228, 7.56, 10.461], [4.114, 5.325, 6.616], [0.811, 6.047, 8.308], [7.326, 1.817, 5.343], [8.761, 7.78, 11.192], [6.19, 1.342, 16.927], [1.733, 4.239, 12.86], [5.34, 9.755, 9.6], [1.43, 6.865, 7.056], [4.416, 4.306, 10.413], [1.761, 5.754, 5.905], [7.215, 5.204, 10.979], [0.512, 3.888, 9.818], [8.563, 4.352, 5.073], [1.084, 5.455, 11.974], [5.712, 1.647, 7.457], [4.423, 8.479, 9.414], [5.797, 2.002, 5.886], [8.602, 9.148, 12.075], [2.737, 7.598, 7.686], [9.898, 2.016, 5.378], [8.208, 3.152, 22.167], [9.682, 10.151, 23.552], [4.218, 10.201, 14.978], [9.684, 3.151, 23.552], [1.845, 8.401, 22.449], [7.053, 8.102, 16.211], [0.478, 4.899, 23.919], [2.958, 6.651, 22.164], [9.784, 5.307, 19.688], [5.679, 6.653, 21.97], [8.537, 1.402, 23.98], [3.286, 4.901, 23.978], [8.206, 6.654, 22.168], [8.708, 1.465, 16.405], [5.799, 9.862, 19.813], [0.683, 6.722, 19.798], [0.477, 8.402, 23.922], [4.114, 5.151, 19.324], [5.678, 10.151, 21.971], [3.093, 8.638, 18.212], [1.632, 4.982, 20.404], [8.062, 5.011, 18.687], [0.432, 3.15, 21.964], [5.726, 1.401, 23.927], [2.96, 3.151, 22.164], [8.538, 8.403, 23.981], [4.432, 3.15, 23.554], [3.454, 10.01, 12.831], [7.095, 1.402, 22.456], [3.285, 1.402, 23.977], [9.797, 8.382, 19.233], [6.836, 8.248, 20.333], [7.097, 4.902, 22.454], [6.9, 1.096, 20.124], [5.495, 6.524, 19.891], [0.501, 10.169, 19.788], [0.429, 10.15, 21.965], [4.817, 6.958, 14.502], [0.43, 6.652, 21.965], [8.538, 4.904, 23.979], [2.965, 6.237, 14.879], [7.093, 8.403, 22.457], [1.847, 4.9, 22.449], [7.214, 9.787, 18.145], [0.384, 3.375, 19.879], [0.208, 0.708, 16.688], [6.947, 3.47, 17.925], [4.429, 10.151, 23.555], [4.774, 3.344, 11.733], [8.913, 6.544, 17.495], [7.009, 5.144, 20.339], [5.795, 3.222, 16.385], [1.846, 1.402, 22.448], [9.682, 6.652, 23.552], [6.381, 6.278, 18.101], [5.727, 4.901, 23.924], [6.474, 4.982, 15.65], [4.43, 6.65, 23.554], [5.681, 3.15, 21.97], [5.748, 9.862, 16.497], [4.309, 8.198, 19.763], [2.338, 8.086, 15.593], [3.284, 8.401, 23.976], [4.509, 10.255, 18.296], [0.477, 1.402, 23.92], [3.988, 5.784, 16.558], [1.767, 4.771, 15.966], [1.247, 1.474, 20.313], [7.817, 1.566, 18.389], [2.957, 10.152, 22.164], [8.206, 10.152, 22.168], [5.725, 8.401, 23.929], [5.646, 5.387, 10.512], [10.201, 1.695, 11.347], [6.283, 2.499, 12.589], [0.777, 3.735, 14.075], [7.012, 10.349, 14.95], [0.724, 2.554, 16.132], [9.699, 0.201, 12.435], [1.614, 3.498, 18.357], [2.23, 9.336, 14.204], [9.696, 0.614, 18.575], [2.054, 6.726, 18.278], [5.103, 1.153, 13.212], [9.057, 3.075, 19.036], [1.57, 10.09, 18.021], [1.084, 3.67, 15.445], [1.907, 2.976, 11.843], [0.732, 9.872, 12.821], [5.775, 6.668, 16.102], [4.334, 0.127, 13.667], [1.405, 0.111, 15.179], [4.015, 3.328, 17.133], [1.94, 7.537, 13.16], [9.737, 9.281, 16.487], [2.959, 4.709, 17.948], [1.69, 8.521, 20.274], [8.659, 8.37, 17.616]]}, "structure_after_r2SCAN": {"cell_angstrom": [10.5, 10.5, 29.0], "elements": "O O O Si O Si Si Si Si O O O Si O O Si O O Si O Si O O Si O Si O Si O Si O O O O O Si O O Si O Si O O O O O O Si O O O O O O O Si O Si Si Si Si O Si O O O O O Si O O O O Hf O Hf Hf O O O O O O O O O Hf Hf O O O Hf O Hf O O O O Hf O Hf O O O Hf O Hf Hf O O O O Hf Hf Hf O Hf Hf O Hf O O O Hf Hf Hf O O O Hf O Hf O O O O O O O O Hf O O O O O Nb O O O Nb O Nb O O O O O B O O Nb B O O O O Nb O Nb", "tags": "10100111100101111100001100001000111111010101001000010001111010110101010022122122122221112121112222212211211121221221111211112212122111212111122211111111111111111111111111", "positions_angstrom": [[2.984, 5.045, 9.99], [8.64, 5.703, 7.3], [2.056, 9.732, 8.893], [5.654, 4.928, 6.49], [6.681, 10.021, 8.599], [5.256, 1.906, 8.954], [7.828, 1.408, 15.017], [1.303, 7.126, 11.713], [1.631, 4.78, 9.033], [6.353, 4.644, 7.936], [8.553, 8.902, 7.181], [9.198, 1.106, 14.09], [1.719, 0.686, 8.281], [6.588, 1.916, 9.932], [7.825, 6.591, 11.651], [7.355, 0.568, 10.522], [3.08, 4.947, 13.476], [7.691, 1.266, 11.962], [2.967, 1.622, 5.712], [2.766, 3.223, 5.4], [8.082, 9.222, 8.679], [2.188, 3.916, 7.769], [8.277, 7.96, 9.628], [0.913, 2.56, 10.671], [8.873, 7.211, 5.152], [7.969, 4.474, 8.146], [9.904, 9.843, 5.14], [2.728, 4.519, 6.354], [10.321, 7.597, 11.276], [0.227, 0.651, 5.682], [0.451, 7.987, 6.522], [4.494, 1.259, 5.218], [7.307, 4.09, 12.055], [8.671, 10.496, 9.688], [8.167, 4.714, 9.717], [2.818, 8.339, 9.141], [1.583, 1.609, 9.567], [6.219, 9.934, 10.943], [8.563, 2.838, 5.759], [4.464, 8.527, 16.938], [8.208, 5.837, 5.729], [4.498, 3.272, 9.177], [2.876, 1.287, 7.306], [4.433, 0.593, 9.417], [8.455, 3.114, 7.372], [5.592, 3.574, 5.624], [6.922, 2.704, 14.38], [9.53, 8.482, 5.968], [0.432, 0.506, 7.297], [6.58, 5.996, 5.682], [1.726, 0.815, 5.019], [2.218, 7.602, 10.44], [4.114, 5.325, 6.616], [0.811, 6.047, 8.308], [7.326, 1.817, 5.343], [8.748, 7.841, 11.211], [6.086, 1.687, 16.842], [1.738, 4.345, 12.836], [5.339, 9.768, 9.595], [1.43, 6.865, 7.056], [4.432, 4.366, 10.382], [1.761, 5.754, 5.905], [7.226, 5.26, 10.95], [0.52, 3.892, 9.806], [8.563, 4.352, 5.073], [1.105, 5.53, 11.899], [5.712, 1.647, 7.457], [4.433, 8.488, 9.388], [5.797, 2.002, 5.886], [8.569, 9.222, 12.061], [2.737, 7.598, 7.686], [9.898, 2.016, 5.378], [8.121, 3.572, 22.127], [9.595, 10.571, 23.511], [4.121, 10.427, 14.896], [9.597, 3.571, 23.511], [1.758, 8.821, 22.408], [6.909, 8.431, 16.194], [0.391, 5.319, 23.879], [2.871, 7.071, 22.124], [9.701, 5.7, 19.604], [5.592, 7.073, 21.93], [8.45, 1.822, 23.94], [3.199, 5.321, 23.938], [8.119, 7.074, 22.128], [8.628, 1.808, 16.36], [5.714, 10.263, 19.783], [0.583, 7.117, 19.776], [0.39, 8.822, 23.882], [4.032, 5.556, 19.337], [5.591, 10.571, 21.93], [3.0, 9.021, 18.243], [1.548, 5.389, 20.346], [7.96, 5.371, 18.635], [0.344, 3.57, 21.923], [5.639, 1.821, 23.887], [2.873, 3.571, 22.123], [8.45, 8.823, 23.94], [4.345, 3.57, 23.514], [3.418, 10.054, 12.746], [7.008, 1.822, 22.415], [3.198, 1.822, 23.937], [9.704, 8.757, 19.184], [6.768, 8.66, 20.278], [7.01, 5.322, 22.414], [6.82, 1.487, 20.066], [5.429, 6.924, 19.863], [0.401, 10.576, 19.756], [0.342, 10.57, 21.924], [4.671, 7.29, 14.47], [0.342, 7.072, 21.925], [8.451, 5.324, 23.939], [2.856, 6.466, 14.809], [7.006, 8.823, 22.417], [1.76, 5.32, 22.408], [7.106, 10.156, 18.091], [0.286, 3.779, 19.84], [0.141, 0.998, 16.641], [6.859, 3.827, 17.855], [4.342, 10.571, 23.514], [4.754, 3.458, 11.726], [8.796, 6.916, 17.435], [6.944, 5.554, 20.294], [5.647, 3.564, 16.379], [1.759, 1.822, 22.408], [9.595, 7.072, 23.511], [6.274, 6.634, 18.058], [5.64, 5.32, 23.884], [6.315, 5.31, 15.597], [4.343, 7.07, 23.514], [5.594, 3.57, 21.93], [5.623, 10.184, 16.474], [4.238, 8.593, 19.762], [2.162, 8.293, 15.549], [3.197, 8.821, 23.936], [4.411, 10.635, 18.255], [0.39, 1.822, 23.879], [3.859, 6.11, 16.529], [1.64, 5.063, 15.908], [1.149, 1.874, 20.261], [7.733, 1.942, 18.334], [2.87, 10.572, 22.124], [8.119, 10.572, 22.127], [5.638, 8.821, 23.889], [5.669, 5.444, 10.444], [10.206, 1.728, 11.347], [6.27, 2.571, 12.53], [0.737, 3.908, 14.03], [6.922, 10.623, 14.94], [0.654, 2.837, 16.125], [9.629, 0.304, 12.483], [1.503, 3.883, 18.315], [2.164, 9.553, 14.205], [9.587, 0.959, 18.525], [1.968, 7.108, 18.254], [5.111, 1.189, 13.063], [8.965, 3.451, 18.985], [1.469, 10.464, 17.986], [1.01, 3.932, 15.412], [1.912, 3.048, 11.845], [0.654, 9.961, 12.862], [5.64, 7.001, 16.072], [4.288, 0.217, 13.549], [1.377, 0.383, 15.145], [3.918, 3.699, 17.199], [1.897, 7.651, 13.133], [9.618, 9.61, 16.41], [2.855, 5.114, 17.985], [1.61, 8.931, 20.219], [8.557, 8.733, 17.581]]}, "run_times": ["melt and quench of 2 cells with the learned potential PET-MAD, 64 runs (170 atoms): 2,084 to 5,626 s each on 4 vCPUs (AMD EPYC, Intel Xeon).", "r²SCAN relaxation, 126 runs (170 atoms): 123 to 1,141 s each on 16 vCPUs (AMD EPYC, Intel Xeon).", "HSE06 single point, 4 runs (170 atoms): 560 to 1,243 s each on 16 vCPUs (Intel Xeon)."]}